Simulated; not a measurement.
{"formula": "VO2", "space_group": "Pnma", "property": "a calculation that gave no result", "of": {"calculation": "a swap", "settings": {"elements": "electronegative"}}, "method": {"name": "a swap, for the crystal as relaxed in r²SCAN+U (U = 1 eV on V)", "program": "dft"}, "notes": ["Those differ slightly, which adds to the error of any difference between the runs, and can by itself fail a check.", "The remaining notes are on the crystal's structure and ground state.", "A real form can lie above another if it is made at high pressure or temperature. DFT can also misrank two forms, as r²SCAN puts rutile above anatase, and hcp Co above bcc.", "r²SCAN+U can choose the wrong magnetic order, or give one to a crystal that really has none.", "A U can give moments to a compound with one d electron that really has none, as it does the metal SrVO₃, and VO₂, whose ions really pair."], "caution": "The crystal's structure or ground state is in some doubt; see the notes after the results.", "structure": {"cell": {"a": 9.379, "b": 2.85, "c": 4.795}, "sites": [["V", "4c", 0.1368, 0.25, 0.0767], ["O", "4c", 0.2691, 0.25, 0.3664], ["O", "4c", 0.4735, 0.25, 0.7109]], "relaxed_in": "r²SCAN+U (U = 1 eV on V)", "starting_structure": "a measured one from the Crystallography Open Database"}, "ground_state": {"method": "r²SCAN+U", "program": "dft", "energy_above_hull_meV_per_atom": 81, "magnetic_order": "ferromagnetic"}, "notes_on_the_results": {"notes": ["The calculation didn't finish.", "The remaining notes are on the crystal's structure and ground state.", "Started from a learned potential's guess instead, DFT relaxes the crystal into another form, with space group Pnma and 10.74 Å³ per atom, which is 27 meV per atom lower.", "The crystal lies 81 meV per atom above another structure of this formula, one from our own calculations in space group P2_1/c.", "Another structure of this formula, a measured one (COD 3000344) in space group P2_1/c, lies 72 meV per atom below the crystal.", "The crystal comes out as a metal with its U, which suits insulators: a U favours moments, and an order of charges or orbitals that would open a gap can be missed."]}, "run_times": {"this_calculation": ["The learned potential PET-OMat, relaxations of a supercell with an antisite pair (72 atoms, 4 defect positions): 1.9 min on 16 vCPUs (AMD EPYC).", "r²SCAN+U relaxation in a fixed cell (72 atoms, 3×3×3 k-mesh, spin-polarised, 38 steps): 2.2 h on 16 vCPUs (AMD EPYC).", "r²SCAN+U relaxation in a fixed cell (72 atoms, 3×3×3 k-mesh, spin-polarised, 27 steps): 3.3 h on 32 vCPUs (AMD EPYC).", "r²SCAN+U single point, 3 runs (spin-polarised): from 27 s (12 atoms, 1,152 k-points) to 2.2 min (72 atoms, 3×3×3 k-mesh) on 16 vCPUs (AMD EPYC), summing to 4.5 min.", "r²SCAN+U single point (12 atoms, 162 k-points, spin-polarised): 10 s on 4 vCPUs (AMD EPYC).", "r²SCAN+U relaxation in a fixed cell, 2 runs (72 atoms, 3×3×3 k-mesh, spin-polarised, 6 steps): 3.4 min each on 16 vCPUs (AMD EPYC).", "r²SCAN+U relaxation in a fixed cell, with its SCF unconverged, 3 runs (72 atoms, 3×3×3 k-mesh, spin-polarised): from 19 min to 26 min (2 steps) on 16 vCPUs (AMD EPYC), summing to 66 min.", "r²SCAN+U relaxation in a fixed cell, unfinished, 2 runs (72 atoms, 3×3×3 k-mesh, spin-polarised): 5.0 h each on 32 vCPUs (AMD EPYC).", "Together these used 481 vCPU-hours."]}}